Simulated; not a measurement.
{"formula": "FrHgCl2", "space_group": "I4mm", "property": "relaxed structure and formation energy", "method": {"name": "r²SCAN+rVV10", "program": "dft", "known_error": "On compounds with a large volume per atom in our tests, it missed measured formation enthalpies by 0.06 eV per atom and volumes by 1.7% on average."}, "notes": ["The values with spin–orbit coupling rest on a further run, with no atom moved. All the others leave it out.", "The hull is built from a list of measured and predicted phases of these elements, in the same method. Most of those were relaxed by a learned potential and then loosely by DFT, which in a few left the potential's cell as it was.", "A label such as Hg1 counts that element's sites, in the structure's order.", "The formation energy is relative to bcc Fr (a calculated form, as the solid has never been made), solid Hg and Cl₂ molecules.", "Our list of phases has no other structure of this formula, so none was compared.", "Nearly all the compounds of Fr from which the hull is built are copies of like elements' compounds, so a missing competing phase is likelier than usual.", "Francium has no stable isotope, so this crystal is radioactive."], "caution": "Some of these results are doubtful; see the notes after them.", "values": {"formation_energy_eV_per_atom": -1.447, "energy_above_hull_meV_per_atom": 55, "band_gap_eV": 0.65, "gap_is_direct": false, "least_direct_gap_eV": 0.74, "density_g_per_cm3": 6.13, "volume_Å3_per_atom": 33.5, "magnetic_order": "none", "formation_energy_with_spin_orbit_eV_per_atom": -1.439, "band_gap_with_spin_orbit_eV": 0.6, "least_direct_gap_with_spin_orbit_eV": 0.66, "dimensions_of_bonding": 3, "is_polar": true, "nearest_neighbours_Å": {"Hg–Hg": 2.7, "Hg–Cl": 2.73, "Fr–Cl": 3.55}, "neighbours": {"Fr": "8 Cl (4 at 3.55 and 4 at 3.56 Å) [distorted FrCl₈ cube]", "Hg1": "1 Hg at 2.70 Å and 4 Cl at 2.99 Å [HgCl₄, all to one side, with angles of 81 and 134°]", "Hg2": "1 Hg at 2.70 Å and 4 Cl at 2.73 Å [HgCl₄, all to one side, with angles of 85 and 146°]", "Cl": "2 Hg at 2.73 and 2.99 Å (174° apart) and 4 Fr (2 at 3.55 and 2 at 3.56 Å)"}, "shortest_distances_of_other_pairs_Å": {"Fr–Hg": 3.97}, "lowest_mixture_of_other_formulas": [{"formula": "FrCl", "space_group": "Pm-3m", "share_of_atoms": 0.5, "formation_energy_eV_per_atom": -2.266, "structure_is_by_analogy": true}, {"formula": "HgCl", "space_group": "I4/mmm", "share_of_atoms": 0.5, "formation_energy_eV_per_atom": -0.738, "structure_is_from": "the Materials Project"}], "energy_above_that_mixture_meV_per_atom": 55}, "structure": {"cell": {"a": 7.576, "c": 9.339}, "sites": [["Fr", "4b", 0, 0.5, 0], ["Hg", "2a", 0, 0, 0.1259], ["Hg", "2a", 0, 0, 0.8365], ["Cl", "8c", 0.243, 0.243, 0.7503]], "relaxed_in": "r²SCAN+rVV10", "before_relaxation": {"source": "a guess, made by putting other elements into another crystal's structure, with its cell estimated from like compounds, by learned potentials and a fit to DFT's volumes", "space_group": "I4mm", "cell": {"a": 7.854, "c": 9.079}, "sites": [["Fr", "4b", 0, 0.5, 0], ["Hg", "2a", 0, 0, 0.1241], ["Hg", "2a", 0, 0, 0.8168], ["Cl", "8c", 0.2384, 0.2384, 0.7516]]}}, "notes_on_the_results": {"notes": ["DFT reaches this structure both by itself and after a learned potential has taken the relaxation's first steps. No distortion of lower symmetry was looked for, except any that an order of spins or orbitals brings, so the crystal may be unstable against one.", "With a gap as narrow as this crystal's, r²SCAN+rVV10 can put the wrong valley lowest, as it does in Ge.", "Through its 4 Cl, each Hg shares corners with 4 Hg (Hg–Cl–Hg 174°). That count leaves out Fr.", "The relaxed crystal is itself among the listed phases, one built by analogy with a form of CsHgCl₂.", "No moments survive from a start with parallel spins.", "The band gap is indirect, from a point near k = (0.17, 0.17, 1) to the zone-boundary point k = (0, 0, 1). At their nearest, the two edges' k-points lie 0.20 Å⁻¹ apart. The least direct gap lies at a point near k = (0.11, 0.07, 1). Here k is in the reciprocal axes of the conventional cell.", "At its size, the gap in r²SCAN+rVV10 is typically 20 to 40% too narrow, by our tests, and can be under half the real one."]}, "run_times": {"relaxation_and_ground_state": ["The learned potential PET-MAD, first guess at the structure, which DFT may not use (8 atoms): 17 s on 4 vCPUs (AMD EPYC).", "r²SCAN+rVV10 single point, 5 runs (8 atoms): from 30 s (75 k-points) to 1.7 min (32 k-points, spin-polarised) on 4 vCPUs (Intel Xeon), summing to 5.2 min.", "r²SCAN+rVV10 relaxation, 5 runs (8 atoms): from 97 s (3×3×3 k-mesh, 4 steps) to 5.1 min (75 k-points, 11 steps) on 4 vCPUs (Intel Xeon), summing to 16 min.", "r²SCAN+rVV10 relaxation (8 atoms, 144 k-points, 19 steps): 3.0 min on 16 vCPUs (Intel Xeon).", "r²SCAN+rVV10 single point with band energies (8 atoms, 5×5×5 k-mesh, bands at 62 k-points): 20 s on 16 vCPUs (Intel Xeon).", "r²SCAN+rVV10 single point with band energies, 2 runs (8 atoms, 5×5×5 k-mesh): 47 s (bands at 13 k-points) and 49 s (bands at 20 k-points) on 4 vCPUs (Intel Xeon).", "r²SCAN+rVV10+SOC single point with band energies (8 atoms, 75 k-points, bands at 12 k-points): 59 s on 16 vCPUs (Intel Xeon).", "Together these used 2.7 vCPU-hours."]}}